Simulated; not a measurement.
{"formula": "CoPdF6", "space_group": "R-3", "property": "magnetic ordering temperature, exchange couplings and magnons", "method": {"name": "r²SCAN+U (U = 2.3 eV on Co) fit to collinear orders' energies, with a classical Monte Carlo", "program": "The DFT code and UppASD 6.0.2", "known_error": "On oxides and fluorides with a U it was mostly too low, and came within a quarter of the measured ordering temperature for 7 of 9 in our first test but only 1 of 11 in a second, where it gave 0.1 to 2 times the measured one, and it was far too high for a ferromagnetic iodide."}, "notes": ["The couplings are from the energies of collinear orders, with the relaxed crystal held. 18 runs were made, in cells of up to 32 atoms. The k-meshes have 24 to 60 points.", "The Curie–Weiss temperature is much rougher than an ordering temperature, and can have the wrong sign where couplings compete.", "A coupling's neighbours are the number of such pairs that an atom of its first site has, on average.", "With the same couplings, quantum spins S would have mean-field and Curie–Weiss temperatures (S + 1)/S times as large as these classical ones.", "With a U the couplings and magnons may still be too strong. Classical spins order too low, which can hide that in the temperature.", "The remaining notes are on the crystal's structure and ground state.", "In our tests on five chlorides and bromides, the gap in r²SCAN with a U was up to 1.5 eV too narrow. We have tested no fluoride, whose gap may be several eV too narrow.", "r²SCAN+U can choose the wrong magnetic order, or give one to a crystal that really has none."], "structure": {"cell": {"a": 4.966, "c": 13.575}, "sites": [["Co", "3a", 0, 0, 0], ["Pd", "3b", 0, 0, 0.5], ["F", "18f", 0.0077, 0.3573, 0.2486]], "relaxed_in": "r²SCAN+U (U = 2.3 eV on Co)", "starting_structure": "a calculated one from the Alexandria database"}, "values": {"curie_temperature_K": 19, "mean_field_temperature_K": 22, "curie_weiss_temperature_K": 22, "model_keeps_the_order": true, "magnon_bandwidth_meV": 6.5, "spin_wave_stiffness_meV_Å2": 27, "exchange_stiffness_pJ_per_m": 0.33, "mean_spins_with_what_they_induce_μB": {"Co": 3.0}, "chief_couplings": [{"pair": "Co–Co", "distance_Å": 4.97, "neighbours": 6, "J_meV": 0.12}, {"pair": "Co–Co", "distance_Å": 5.36, "neighbours": 6, "J_meV": 0.23}, {"pair": "Co–Co", "distance_Å": 7.3, "neighbours": 6, "J_meV": 0.58}, {"pair": "Co–Co", "distance_Å": 8.6, "neighbours": 6, "J_meV": 0.0}, {"pair": "Co–Co", "distance_Å": 8.83, "neighbours": 6, "J_meV": -0.01}]}, "ground_state": {"method": "r²SCAN+U", "program": "dft", "energy_above_hull_meV_per_atom": 0, "magnetic_order": "ferromagnetic"}, "notes_on_the_results": {"notes": ["They are fitted to E = −Σ J e·e over pairs of unit vectors, so a positive J favours parallel spins. There are 6 couplings, out to 8.8 Å, which take in those of longer bonds. Of the couplings, 1 is too small to tell from none, and taken as none. The fit misses the energies by 0.00 meV per spin, where those energies span 4.9 meV per spin.", "All of one atom's couplings add up to: Co +5.61 meV.", "In the model this order is stable against every small turn, so no spiral, canting or other order lies lower.", "The magnons are from linear spin-wave theory without anisotropy. Their stiffness is the geometric mean of three principal values that run from 24 to 33 meV Å²."]}, "run_times": {"this_property": ["r²SCAN+U single point, 2 runs (16 atoms, 49 k-points, spin-polarised): 11 s each on 4 vCPUs (AMD EPYC).", "r²SCAN+U single point, 16 runs (spin-polarised): from 9 s (16 atoms, 60 k-points) to 26 s (32 atoms, 30 k-points) on 16 vCPUs (AMD EPYC), summing to 4.3 min.", "UppASD, classical Heisenberg Monte Carlo temperature scan with the model's ground state and spin waves (1 spin and 15 couplings per cell, supercells of some thousands of spins): 17 s on 16 vCPUs (AMD EPYC).", "Together these used 75 vCPU-minutes."]}}